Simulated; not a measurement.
{"formula": "IrGa", "space_group": "Pm-3m", "property": "surface energy and work function", "of": {"face": "(1 1 1)", "termination": "half a plane of Ir, with Ga at 0.87 Å beneath it as cut"}, "method": {"name": "r²SCAN on a slab", "program": "dft", "known_error": "In our r²SCAN tests, work functions were 0.2 eV too low on average and up to 0.7 (37 faces of 16 crystals), and five elements' mean surface energies within 21% of measurement; compounds' are untested."}, "notes": ["The surface stress is rough: in our test on one face of a metal, it went from 0.8 to 1.9 N/m with the mesh and the thickness.", "The cut leaves half of one plane on each side, and a face that ends in a whole plane can have very different values.", "The cut breaks 37.8 Ir–Ga (2.62 Å), 18.9 Ga–Ga (3.03 Å) and 18.9 Ir–Ir (3.03 Å) bonds per nm², for the two new faces together.", "The slab is bare and stoichiometric. A learned potential (PET-OMat) chose its cut and starting positions, from which r²SCAN relaxed it. A reconstruction may have been missed, and no other thickness was tried.", "The values leave out spin–orbit coupling.", "The remaining notes are on the crystal's structure and ground state.", "A real form can lie above another if it is made at high pressure or temperature. DFT can also misrank two forms, as r²SCAN puts rutile above anatase, and hcp Co above bcc."], "structure": {"cell": {"a": 3.026}, "sites": [["Ir", "1a", 0, 0, 0], ["Ga", "1b", 0.5, 0.5, 0.5]], "relaxed_in": "r²SCAN", "starting_structure": "a measured one from the Crystallography Open Database", "slab": {"atoms": 36, "thickness_A": 15.7, "surface_cell": {"a": 4.28, "b": 7.41, "gamma": 90.0}}}, "values": {"surface_energy_J_per_m2": 1.49, "work_function_eV": 4.96, "tensile_surface_stress_averaged_over_directions_N_per_m": 3.6, "outer_atoms_move_out_from_slab_middle_A": {"Ir": -0.39}}, "ground_state": {"method": "r²SCAN", "program": "dft", "energy_above_hull_meV_per_atom": 11, "magnetic_order": "none"}, "notes_on_the_results": {"notes": ["Another cut of this face gives 1.62 J/m², as the mean of its two sides.", "Another cut of this face gives 1.63 J/m².", "The remaining notes are on the crystal's structure and ground state.", "The crystal lies 11 meV per atom above another structure of this formula, one built by analogy with a form of ZrIr, in space group C2/m."]}, "run_times": {"this_property": ["The learned potential PET-OMat, first guess at the structure, which DFT may not use (2 atoms): 8 s on 4 vCPUs (Intel Xeon).", "The learned potential PET-OMat, screening and relaxations of candidate slabs, 3 runs (at most 112 atoms): from 22 s (1 face) to 46 s (7 faces) on 16 vCPUs, summing to 93 s.", "r²SCAN relaxation in a fixed cell (14 atoms, 108 k-points, cell with vacuum, 4 steps): 59 s on 4 vCPUs (Intel Xeon Platinum 8488C).", "r²SCAN relaxation in a fixed cell, 4 runs (cell with vacuum): from 18 s (20 atoms, 81 k-points, 4 steps) to 40 s (36 atoms, 45 k-points, 5 steps) on 16 vCPUs (AMD EPYC), summing to 1.9 min.", "r²SCAN single point, 5 runs: from 12 s (4 atoms, 3,718 k-points) to 59 s (4 atoms, 3,952 k-points) on 4 vCPUs, summing to 2.6 min.", "r²SCAN single point, 4 runs (cell with vacuum): from 16 s (18 atoms, 169 k-points) to 57 s (36 atoms, 104 k-points) on 16 vCPUs (AMD EPYC), summing to 2.3 min.", "Together these used 1.8 vCPU-hours.", "These runs were for 5 cuts of its faces together."]}}